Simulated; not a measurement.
{"formula": "La2MnRh2", "space_group": "Immm", "property": "relaxed structure and formation energy", "method": {"name": "r²SCAN", "program": "dft", "known_error": "On magnetic metals in our tests, it missed measured formation enthalpies by 0.08 eV per atom and volumes by 2% on average. Its competing phases and elements may have used any of our builds. Put on one zero, their energies agreed within 0.13 meV per atom in nine of ten, but about one magnetic run in fifty ended in another state."}, "notes": ["A learned potential took the relaxation's first steps, and DFT finished it. No distortion of lower symmetry was looked for, except any that an order of spins or orbitals brings, so the crystal may be unstable against one.", "The hull is built from a list of measured and predicted phases of these elements, in the same method. Most of those were relaxed by a learned potential and then loosely by DFT, which in a few left the potential's cell as it was.", "In our tests the cohesive energies of 22 transition metals missed by 0.4 eV per atom on average, and a compound carries its elements' errors in proportion.", "The states at the Fermi level are averaged over about 0.1 eV.", "The formation energy is relative to double hcp La, antiferromagnetic δ-Mn (lower in r²SCAN than its usual form) and fcc Rh.", "Our list of phases has no other structure of this formula, so none was compared.", "r²SCAN can give a metal moments that are too large, or that the real one lacks, and can choose the wrong order."], "caution": "Some of these results are doubtful; see the notes after them.", "structure": {"cell": {"a": 4.302, "b": 5.933, "c": 8.714}, "sites": [["La", "4i", 0, 0, 0.3022], ["Mn", "2b", 0, 0.5, 0.5], ["Rh", "4g", 0, 0.2492, 0]], "relaxed_in": "r²SCAN", "before_relaxation": {"source": "a guess, made by putting other elements into a known structure and scaling its cell", "space_group": "Immm", "cell": {"a": 4.224, "b": 5.686, "c": 9.034}, "sites": [["La", "4i", 0, 0, 0.2993], ["Mn", "2b", 0, 0.5, 0.5], ["Rh", "4g", 0, 0.2611, 0]]}}, "values": {"formation_energy_eV_per_atom": -0.609, "energy_above_hull_meV_per_atom": 40, "cohesive_energy_eV_per_atom": 5.0, "band_gap_eV": 0.0, "states_at_fermi_level_per_eV_per_atom": 0.72, "unenhanced_sommerfeld_coefficient_mJ_per_K2_per_mol_of_atoms": 1.69, "density_g_per_cm3": 8.04, "volume_Å3_per_atom": 22.24, "magnetic_order": "antiferromagnetic", "kind_of_order_is_decided_in_this_method": true, "net_moment_μB_per_formula_unit": 0.0, "dimensions_of_bonding": 3, "is_polar": false, "nearest_neighbours_Å": {"Mn–Rh": 2.61, "La–Rh": 3.02}, "neighbours": {"La": "6 Rh (2 at 3.02 and 4 at 3.13 Å), 4 Mn (2 at 3.40 and 2 at 3.43 Å) and 5 La (1 at 3.45 and 4 at 3.78 Å)", "Mn": "4 Rh at 2.61 Å and 8 La (4 at 3.40 and 4 at 3.43 Å) [icosahedron]", "Rh": "2 Mn at 2.61 Å (111° apart), 2 Rh at 2.96 and 2.98 Å and 6 La (2 at 3.02 and 4 at 3.13 Å)"}, "lowest_mixture_of_other_formulas": [{"formula": "LaRh", "space_group": "P6_3/mmc", "share_of_atoms": 0.8, "formation_energy_eV_per_atom": -0.812, "structure_is_from": "Alexandria"}, {"formula": "Mn", "share_of_atoms": 0.2}], "energy_above_that_mixture_meV_per_atom": 40}, "notes_on_the_results": {"notes": ["In its magnetic order, a distortion strains the crystal by up to 0.5% and shifts atoms by up to 0.02 Å, which is averaged out in the structure that is given."]}, "run_times": {"relaxation_and_ground_state": ["The learned potential PET-OMat, first guess at the structure, which DFT may not use (5 atoms): 7 s on 4 vCPUs (Intel Xeon).", "r²SCAN single point, 5 runs (5 atoms, spin-polarised): from 9 s (96 k-points) to 22 s (864 k-points) on 4 vCPUs (AMD EPYC), summing to 74 s.", "r²SCAN single point, 6 runs (10 atoms, spin-polarised): from 9 s (270 k-points, light settings) to 21 s (384 k-points) on 16 vCPUs (AMD EPYC), summing to 92 s.", "r²SCAN relaxation, 2 runs (spin-polarised, 6 steps): 13 s (5 atoms, 400 k-points) and 27 s (10 atoms, 175 k-points) on 16 vCPUs (AMD EPYC).", "r²SCAN single point with band energies (10 atoms, 384 k-points, bands at 294 k-points, spin-polarised): 50 s on 16 vCPUs (AMD EPYC).", "Together these used 54 vCPU-minutes."]}}